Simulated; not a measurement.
{"formula": "NpP2ClO8", "space_group": "C2/m", "property": "refractive index and optical absorption", "method": {"name": "r²SCAN by independent particles, moved to HSE06's gap, without excitons, local fields, phonons or spin–orbit coupling", "program": "dft", "known_error": "We have no test on magnets, and in our tests on 54 other crystals with direct gaps over 1.2 eV, it missed the refractive index measured below the gap by 3% on average."}, "notes": ["Spin–orbit coupling, which is left out, splits a partly filled f shell, and may change the gap and this spectrum markedly.", "The onsets share the error of HSE06's gap. We have no test on such magnets, and in our tests on four magnetic dioxides of actinides HSE06 missed the measured gap by 0.3 eV on average.", "The remaining notes are on the crystal's structure and ground state.", "A partly filled 5f shell has several states in r²SCAN, and a calculation can end in one that is up to 0.1 eV per atom above the lowest, with another gap and another ranking of the magnetic orders.", "The ground state's moments on neptunium are the spins alone, without the orbital moments that spin–orbit coupling brings. The real moments on neptunium, and their order, may be quite different, or they may vanish.", "r²SCAN puts the filled 5f levels of neptunium too high and the empty ones too low, so the real gap may be much wider than r²SCAN's, as it was by 1.5 to 2 eV in our tests of three dioxides.", "r²SCAN can choose the wrong magnetic order, or give one to a crystal that really has none."], "caution": "Some of these results are doubtful; see the notes after them.", "values": {"refractive_index_at_long_wavelengths": 1.92, "electronic_permittivity": 3.67, "refractive_index_at_589_nm": 2.29, "refractive_index_at_589_nm_by_polarisation": {"at 23° from c": 2.0, "at 16° from b": 2.16, "at 42° from a": 2.66}, "birefringence_at_long_wavelengths": 0.321, "birefringence_at_589_nm": 0.659, "abbe_number": null, "onset_of_direct_absorption_at_1_per_μm_eV": 2.0, "onset_above_band_gap_eV": 0.08, "onset_of_direct_absorption_at_10_per_μm_eV": 2.19, "direct_absorption_at_589_nm_per_μm": 3.6, "efficiency_of_an_ideal_solar_cell_0.5_μm_thick_by_direct_absorption_percent": 21.3}, "structure": {"cell": {"a": 9.463, "b": 5.674, "c": 7.773, "beta": 105.93}, "sites": [["Np", "2a", 0, 0, 0], ["P", "4i", 0.2926, 0, 0.7771], ["Cl", "2c", 0, 0, 0.5], ["O", "4i", 0.1832, 0, 0.8951], ["O", "4i", 0.2128, 0, 0.5787], ["O", "8j", 0.109, 0.2805, 0.1742]], "relaxed_in": "r²SCAN", "starting_structure": "a calculated one from the Alexandria database"}, "ground_state": {"method": "r²SCAN", "program": "dft", "energy_above_hull_meV_per_atom": 106, "magnetic_order": "antiferromagnetic"}, "notes_on_the_results": {"notes": ["Every transition is moved up by 1.15 eV, which makes the least direct gap 2.00 eV, as in HSE06. The band gap in HSE06 is 1.92 eV, and without phonons nothing is absorbed between the two.", "The transition across r²SCAN's least direct gap is weak: its Kane energy 2|p|²/m is 0.03 eV, as a mean over polarisations. No transition at that point up to 3.0 eV higher has a mean Kane energy of 1 eV.", "Some polarisation reaches 1 per μm at 2.00 eV, and at 2.18 eV all of them do, a spread of 0.17 eV. The first polarisation lies at 45° from a and the last at 35° from c, 82° apart.", "Up to 9 eV, the mean ε₂, smoothed by 0.1 eV, has 6 peaks, of which the lowest in energy and the most prominent are 1.4 at 2.2 eV, 2.3 at 4.0 eV, 6.0 at 6.5 eV and 2.3 at 8.1 eV.", "Light of 589 nm lies above the direct gap, so the index there is the real part of a complex one, which we haven't tested and which can change fast with the wavelength. The mean index doesn't rise from 656 nm to 486, where it is 2.12 and 2.08, so it has no Abbe number.", "Sunlight (AM1.5G) offers 16.4 mA/cm² above the band gap of 1.92 eV, of which a film 500 nm thick on a mirror, with no reflection at its front, absorbs 14.3 by direct transitions. With only the radiative loss of a perfect absorber with that gap, a film's efficiency would be 21.3%. That is as uncertain as the absorption near the edge.", "The shift exceeds the gap that it corrects, so the strength of the absorption near the edge is uncertain. Where that absorption is strong, the index is uncertain too, even at long wavelengths. In a magnet one shift for all transitions is crude, and those within an ion's own shell, which colour many such crystals, are missing. Local fields, which are strong in a molecule or a molecular ion, would lower the index most along its bonds, and can halve the birefringence. With Np, spin–orbit coupling could lower the edge by anything from almost nothing to about 1.2 eV, and no value from this spectrum is corrected for that. If p, d or f levels of Np form a band edge, spin–orbit coupling mixes them, which can brighten a weak or forbidden transition, though not one that parity forbids, and can shrink the spread between polarisations. r²SCAN misplaces the f levels of Np, so the transitions from or to them are unreliable.", "The remaining notes are on the crystal's structure and ground state.", "Relaxing the crystal in its magnetic order failed or led to another order, so its structure is not its own minimum."]}, "run_times": {"this_property": ["HSE06 single point with band energies, 2 runs (24 atoms, 24 k-points, bands at 6 k-points, spin-polarised): 15 to 40 min each on 16 vCPUs (Intel Xeon).", "PBEsol+U single point, 2 runs (24 atoms, 8 k-points, spin-polarised): 26 to 66 s each on 4 vCPUs (Intel Xeon).", "PBEsol+U search for the lowest filling of the orbitals (24 atoms, 8 k-points, spin-polarised, light settings): 84 s on 4 vCPUs (Intel Xeon).", "r²SCAN single point with independent-particle optics, with its SCF unconverged (24 atoms, 96 k-points, 106 empty bands, spin-polarised): 2.7 min on 16 vCPUs (AMD EPYC).", "r²SCAN single point with independent-particle optics (24 atoms, 96 k-points, 106 empty bands, k·p interpolation between the k-points, spin-polarised): 19 min on 32 vCPUs (Intel Xeon).", "r²SCAN single point with independent-particle optics (24 atoms, 96 k-points, 1 k-point for the optics, 57 empty bands, spin-polarised): 5.2 min on 16 vCPUs (AMD EPYC).", "Together these used 27 vCPU-hours."]}}